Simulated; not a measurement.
{"molecule": "BH2(OH2)", "what": "The cross section and rate for the ionisation of aquadihydridoboron by electrons, with its polarisability, in the gas", "formula": "H4BO", "ligands": {"OH2": "aqua"}, "about": "Each species is calculated as one molecule in vacuum, in its lowest form found. Molecules are chosen to fill series, and some have never been made.", "series": ["The ions of MH2(OH2), in the gas", "The ions of B(OH2)X2, in the gas", "The ions of BH2L (L neutral), in the gas", "The ions of BHₙ(OH2), in the gas"], "method": {"structure": "The lowest form found of the neutral, a doublet, from starts that the learned potential OrbMol-v2 proposed. It was relaxed in ωB97X-D3(BJ), in PySCF.", "cross_section": "The binary-encounter-Bethe (BEB) model of Kim and Rudd (Phys. Rev. A 50, 3954), a formula with no fitted constant, on the binding and kinetic energies of Hartree–Fock orbitals from PySCF 2.15.1. Those are in def2-TZVP. The level with the largest share (100%) of the orbital that ωB97X-D3(BJ)'s ion lacks is moved to ωB97M-V's vertical ionisation energy, as is any that lies above that, and the others keep Hartree–Fock's energies, which are often too deep. The rates depend strongly on those levels, so they're rougher than the peak. It's the total over all the ions that a collision gives, but leaves out excitation followed by autoionisation. Orbitals of like energies are listed together.", "on_G₀W₀'s_levels": "The same sum, on ωB97X-D3(BJ)'s orbitals in that basis, with their binding energies from PySCF's G₀W₀ (density-fitted, by analytic continuation), and with no level moved. Each estimates a band of the photoelectron spectrum, without spin–orbit coupling, though beyond about 20 eV a real band often breaks up into satellites. Levels that DFT puts deeper than 40 eV only keep DFT's energies, and are marked so. A level's make-up is Löwdin's, in the free atoms' orbitals. Each spin has levels of its own, which only roughly stand for the ion's multiplets.", "dipole_and_polarisability": "ωB97M-V without its VV10 term, in PySCF, with all electrons in x2c-TZVPPall and diffuse functions. The polarisability is the electronic part alone, from the dipole in small static fields."}, "checks_against_measurements": ["On 13 measured peak cross sections of main-group molecules (etchants, CO2 and halides of Si, Ga, Ge and Sn), BEB on Hartree–Fock's levels is off by a mean of 1.54 Å² (20.6%), and it misses the limits that were set beforehand (20% in values, 50% in their differences, and 85% of those with the right sign). Its mean signed error is -9.8%, and its largest is 3.71 Å². Its differences between related molecules are 38% off, and 10 of the 11 that are clearly not zero have the right sign. On those 13, BEB on G₀W₀'s levels is off by 22.7%, and misses the limits too. On 7 more (alcohols, oxides of nitrogen and C2H2), which are too few to judge, the two are off by 12.5% and 20.6%, or 16.1% and 19.5% with a rough value for SiMe4.", "The rates, and the cross sections away from the peak, aren't checked.", "On 240 measured photoelectron bands up to 20 eV, of 50 small closed-shell molecules with no metal (matched in order), G₀W₀ is off by a mean of 0.24 eV (1.6%) and at most 1.0 eV, which passes the limit of 3% that was set beforehand. On 58 measured first bands of closed shells, many with heavy atoms, G₀W₀ is off by a mean of 0.15 eV (1.3%) and at most 0.5 eV, which passes the limit of 3% that was set beforehand. Radicals' aren't checked.", "On 16 measured polarisabilities (of hydrides, halides, three metallocenes and OsO4), ωB97M-V is off by a mean of 0.31 Å³ (3.6%), which passes the limit of 6% that was set beforehand, as do its trends. It had no case like this one, so this counts as unchecked."], "vertical_ionisation_energy_eV": {"ωB97M-V": 6.58, "PBE0-D3(BJ)": 6.81, "r²SCAN-D4": 6.88, "B2GP-PLYP-D3(BJ)": 6.62, "CCSD(T)": 6.65}, "Hartree–Fock_orbitals_[binding_eV,kinetic_eV,electrons]": [[7.2, 22.1, 1, "moved to the ionisation energy"], [12.5, 20.2, 2], [14.6, 31.2, 1], [15.3, 36.1, 1], [17.4, 60.0, 1], [18.1, 59.3, 1], [20.4, 49.1, 1], [20.9, 45.5, 1], [22.4, 49.5, 2], [39.8, 71.6, 2], [206.0, 296.8, 2], [562.5, 794.4, 2]], "BEB_cross_section_Å²": {"8 eV": 0.326, "10 eV": 0.753, "12 eV": 1.09, "15 eV": 1.72, "20 eV": 2.79, "30 eV": 4.36, "50 eV": 5.51, "70 eV": 5.68, "100 eV": 5.43, "200 eV": 4.24, "500 eV": 2.47, "1000 eV": 1.5}, "its_peak": {"eV": 68, "Å²": 5.68}, "BEB_rate_coefficient_for_Maxwellian_electrons_m³_per_s": {"kT = 2 eV": {"value": 8e-16, "with_the_methods'_highest_and_lowest_ionisation_energies": [6.5e-16, 8e-16]}, "kT = 3 eV": {"value": 3.4e-15, "with_the_methods'_highest_and_lowest_ionisation_energies": [2.9e-15, 3.4e-15]}, "kT = 5 eV": {"value": 1.3e-14, "with_the_methods'_highest_and_lowest_ionisation_energies": [1.2e-14, 1.3e-14]}, "kT = 10 eV": {"value": 5e-14, "with_the_methods'_highest_and_lowest_ionisation_energies": [4.7e-14, 5e-14]}}, "on_G₀W₀'s_levels": {"G₀W₀_levels_[binding_eV,kinetic_eV,electrons,make-up]": [[6.7, 23.1, 1, "81% B 2p"], [11.9, 20.4, 1, "51% H 1s, 43% B 2p"], [12.2, 20.6, 1, "50% H 1s, 43% B 2p"], [13.9, 33.8, 1, "43% H 1s, 21% O 2p"], [14.4, 36.7, 1, "38% H 1s, 27% O 2p"], [16.0, 59.9, 1, "85% O 2p"], [16.4, 59.3, 1, "81% O 2p"], [19.2, 48.0, 2, "64% O 2p"], [21.5, 50.5, 2, "70% O 2p, 26% H 1s"], [35.2, 72.2, 2, "69% O 2s, 22% H 1s"], [185.7, 296.4, 2, "99% B 1s", "DFT's"], [526.0, 793.8, 2, "100% O 1s", "DFT's"]], "BEB_cross_section_Å²": {"8 eV": 0.283, "10 eV": 0.689, "12 eV": 1.02, "15 eV": 1.73, "20 eV": 2.92, "30 eV": 4.61, "50 eV": 5.84, "70 eV": 6.01, "100 eV": 5.75, "200 eV": 4.48, "500 eV": 2.61, "1000 eV": 1.58}, "its_peak": {"eV": 67, "Å²": 6.02}, "BEB_rate_coefficient_for_Maxwellian_electrons_m³_per_s": {"kT = 2 eV": 7.4e-16, "kT = 3 eV": 3.3e-15, "kT = 5 eV": 1.4e-14, "kT = 10 eV": 5.2e-14}, "agreement": "Its first level, at 6.69 eV, is 2% above ωB97M-V's vertical ionisation energy. Its peak is 6% above that on Hartree–Fock's levels, and its rate at kT = 3 eV is 4% below theirs."}, "in_ωB97M-V": {"dipole_moment_D": 4.4, "mean_polarisability_Å³": 5.61}, "atoms_in_ωB97X-D3(BJ)_Å": "B 0.000 0.000 0.000; H -0.416 -1.006 0.498; H 0.392 0.103 -1.126; O -1.247 1.102 0.133; H -1.497 1.151 1.065; H -0.901 1.968 -0.119", "run_times": ["ωB97X-D3(BJ) relaxations of a neutral species, with its vibrations, and its single points in four functionals and with spin–orbit coupling, and its ions at that structure, its Hartree–Fock orbitals and its dipole in small fields, in PySCF (6 atoms): 95 s on 4 vCPUs (Intel Xeon).", "ωB97X-D3(BJ) single points of a neutral and its cation, with the neutral's Hartree–Fock orbitals and G0W0 levels, in PySCF (6 atoms): 9 s on 4 vCPUs (AMD EPYC)."]}